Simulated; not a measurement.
{"formula": "WNiIr2", "space_group": "Pmmm", "property": "orbital make-up of the electronic states", "method": {"name": "r²SCAN, with Löwdin's projections of the states", "program": "our DFT code", "known_error": "In our tests on 61 crystals, our DFT code and VASP agreed within 0.05 eV on a centre and 1 point on a share nine times in ten, but another choice of orbitals often changes a share by 10 to 60% of itself, and typically moves a centre by 0.1 eV, or by 0.3 for an early metal's d and 0.7 for a metal's p."}, "notes": ["Our DFT code projects the states on free atoms' orbitals, made orthogonal by Löwdin's method, and our own script averages over energy, so counts and shares are approximate.", "A shell's centre is the mean energy of the middle 80% of its filled states, over all its element's atoms, and its marks are the means around their 10% and 90% points. Its count includes its share of the bonds, so a formally empty shell has one too.", "Energies are from the Fermi level, and states are counted down to −12 eV, or −17 for W 5d. A shell may have gaps between its marks, so its centre is a mean and needn't be a level. Weight in a distant band can pull a mark far out, and the centre too.", "Densities of states are of both spins, and are converged to about 5%, except beside narrow peaks and in dips. Those at the Fermi level are averaged over about 0.1 eV, so beside a steep edge they take in its tail.", "The rest of the states lies in shells that aren't named, such as most elements' outer s, or in no orbital, as between the atoms. Most metals' empty p shells aren't projected on, so their neighbours' counts and shares take in part of that weight.", "These states are calculated without spin–orbit coupling, which would split Ir 5d and W 5d."], "caution": "The crystal's structure or ground state is in some doubt; see the notes after the results.", "structure": {"cell": {"a": 2.738, "b": 3.691, "c": 5.438}, "sites": [["W", "1a", 0, 0, 0], ["Ni", "1c", 0, 0, 0.5], ["Ir", "2t", 0.5, 0.5, 0.2607]], "relaxed_in": "r²SCAN", "starting_structure": "a calculated one from the Alexandria database"}, "values": {"filled_shells": {"W 5d": {"electrons_per_atom": 4.8, "centre_eV": -3.61, "lower_mark_eV": -6.4, "upper_mark_eV": -0.9}, "Ni 3d": {"electrons_per_atom": 8.8, "centre_eV": -1.88, "lower_mark_eV": -4.2, "upper_mark_eV": -0.5}, "Ir 5d": {"electrons_per_atom": 7.9, "centre_eV": -3.62, "lower_mark_eV": -6.1, "upper_mark_eV": -0.9}}, "states_at_the_fermi_level_per_eV_per_atom": 0.84, "mean_states_per_eV_per_atom_in_ranges_from_the_fermi_level": {"−1.5 to 0 eV": 1.26, "−0.3 to 0 eV": 0.97, "0 to 0.3 eV": 0.68, "0 to 1.5 eV": 0.61}, "shares_at_the_fermi_level_percent": {"Ir 5d": 40, "Ni 3d": 39, "W 5d": 14, "the rest": 7}, "states_at_the_fermi_level_per_eV_per_atom_of_its_element": {"W 5d": 0.48, "Ni 3d": 1.32, "Ir 5d": 0.67}}, "ground_state": {"method": "r²SCAN", "program": "our DFT code", "energy_above_hull_meV_per_atom": 101, "magnetic_order": "ferromagnetic", "kind_of_order_is_decided_in_this_method": false}, "notes_on_the_results": {"notes": ["Within 1.5 eV of the Fermi level the density of states, per eV and atom and averaged over about 0.1 eV, is highest (1.54) at the lower end of that range. Within 1.5 eV of the Fermi level it is lowest (0.53) at +0.45 eV.", "The remaining notes are on the crystal's structure and ground state.", "The crystal lies 101 meV per atom above another structure of this formula, one from our own calculations in space group Pmmn.", "The magnetic order is undecided, since the lowest states are too close to rank with confidence. DFT often gives a metal weak moments that the real one lacks, so this one's may not be real.", "Spin–orbit coupling takes the ground state's largest spin moment from 0.36 to 0.17 μB."]}, "run_times": {"this_property": ["Our DFT code, r²SCAN single point with density of states, 2 runs (4 atoms, 5,184-point k-mesh for the density of states, spin-polarised): 46 s (910 k-points) and 63 s (2,850 k-points) on 16 vCPUs (Intel Xeon)."]}}